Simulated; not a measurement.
{"formula": "ZnPdPt2O6", "space_group": "Cmmm", "property": "Seebeck coefficient against doping and temperature", "of": {"carriers": "holes"}, "method": {"name": "Boltzmann equation at a constant relaxation time, on HSE06's bands with spin–orbit coupling, as our own script fitted them to its levels and r²SCAN's", "program": "The DFT code and BoltzTraP2 26.3.1", "known_error": "In our only tests with gaps over 1 eV in r²SCAN, on three oxides and TiCoSb, whose gaps reach 2.2 eV, it fell short of all 14 measured coefficients, typically by a third."}, "notes": ["BoltzTraP2 interpolated the bands from 489 k-points that symmetry leaves distinct, and misses further points near the edges by about 1 meV.", "Each mass is that of one parabolic band with as many holes and the same conductivity or Seebeck coefficient.", "While one sign of carrier conducts, the coefficient depends on how the relaxation time changes with energy, and not on its length. The second set of values has scattering in proportion to the density of states, which in doped crystals missed measurements by more, nearly always falling short, and sometimes had the wrong sign.", "The highest power factor is sought among the dopings of 10¹⁷ to 10²¹ per cm³ that give the coefficient the carriers' own sign, and leave the Fermi level within 0.5 eV of the gap.", "Doping only moves the Fermi level in the static crystal's bands, which is crude at 10²¹ per cm³. Phonon drag and polarons are left out, and whether the crystal can be so doped or so heated isn't calculated.", "The remaining notes are on the crystal's structure and ground state.", "The gap of an oxide of Zn, Cd, In or tetravalent Sn in r²SCAN is often half the real one."], "caution": "Some of these results are doubtful; see the notes after them.", "structure": {"cell": {"a": 7.097, "b": 9.95, "c": 3.156}, "sites": [["Zn", "2a", 0, 0, 0], ["Pd", "2b", 0.5, 0, 0], ["Pt", "4f", 0.25, 0.25, 0.5], ["O", "4j", 0, 0.1494, 0.5], ["O", "8p", 0.2108, 0.3719, 0]], "relaxed_in": "r²SCAN", "starting_structure": "a calculated one, made by putting other elements into a structure from the Materials Project or the Crystallography Open Database and relaxing it with the learned potential PET-OMat"}, "values": {"net_doping_per_cm3": [1e+18, 1e+19, 1e+20, 1e+21], "seebeck_coefficient_microvolt_per_K": {"300 K": [641, 443, 252, 85], "600 K": [717, 518, 321, 125], "900 K": [746, 547, 349, 147]}, "seebeck_coefficient_with_scattering_by_density_of_states_microvolt_per_K": {"300 K": [572, 375, 194, 100], "600 K": [706, 509, 317, 153], "900 K": [761, 562, 366, 175]}, "seebeck_coefficient_by_axis_microvolt_per_K": {"a": {"300 K": [571, 373, 178, -2], "600 K": [629, 430, 232, 25], "900 K": [658, 460, 261, 58]}, "b": {"300 K": [608, 410, 217, 25], "600 K": [658, 459, 260, 47], "900 K": [678, 479, 279, 66]}, "c": {"300 K": [646, 448, 257, 88], "600 K": [721, 522, 325, 128], "900 K": [749, 550, 352, 149]}}, "conductivity_over_relaxation_time_1e18_per_ohm_m_s": {"300 K": [0.023, 0.23, 2.3, 21], "600 K": [0.022, 0.22, 2.2, 21], "900 K": [0.021, 0.21, 2.1, 20]}, "conductivity_over_relaxation_time_by_axis_1e18_per_ohm_m_s": {"a": {"300 K": [0.0029, 0.029, 0.25, 0.84], "600 K": [0.0014, 0.014, 0.13, 0.62], "900 K": [0.0009, 0.009, 0.085, 0.48]}, "b": {"300 K": [0.0032, 0.031, 0.3, 1.7], "600 K": [0.002, 0.02, 0.19, 1.2], "900 K": [0.0015, 0.015, 0.14, 0.93]}, "c": {"300 K": [0.064, 0.64, 6.3, 62], "600 K": [0.062, 0.62, 6.2, 61], "900 K": [0.061, 0.61, 6.1, 59]}}, "fermi_level_below_the_valence_band_top_eV": {"300 K": [-0.12, -0.06, 0.0, 0.11], "600 K": [-0.31, -0.19, -0.06, 0.1], "900 K": [-0.5, -0.32, -0.14, 0.08]}, "conductivity_mass_in_electron_masses": {"300 K": [1.2, 1.2, 1.2, 1.3], "600 K": [1.3, 1.3, 1.3, 1.4], "900 K": [1.3, 1.3, 1.3, 1.4]}, "seebeck_mass_in_electron_masses": {"300 K": [3.1, 3.1, 3.2, 3.0], "600 K": [2.8, 2.8, 2.8, 2.4], "900 K": [2.4, 2.3, 2.3, 2.0]}, "highest_power_factor_over_relaxation_time_1e10_W_per_m_K2_s": {"300 K": 20, "600 K": 36, "900 K": 46}, "doping_at_that_power_factor_per_cm3": {"300 K": 4e+20, "600 K": 6e+20, "900 K": 7e+20}, "seebeck_coefficient_at_that_power_factor_microvolt_per_K": {"300 K": 144, "600 K": 174, "900 K": 181}, "gap_of_these_bands_eV": 2.18}, "ground_state": {"method": "r²SCAN", "program": "dft", "energy_above_hull_meV_per_atom": 0, "magnetic_order": "none"}, "notes_on_the_results": {"notes": ["The bands are r²SCAN's, corrected by a fit to HSE06's own levels at 58 k-points. Near the edges the fit misses a point that is left out of it by about 15 meV, on average.", "The bands have a gap of 2.18 eV, against a gap of 1.01 eV in r²SCAN with spin–orbit coupling.", "Within 0.3 eV of their top, the valence bands have maxima at the zone-boundary point k = (0, 1, 0.5) (one valley). Here k is in the reciprocal axes of the conventional cell. Near the conduction band's bottom the fit misses one of HSE06's own levels by 39 meV. Valleys with a barrier of under 15 meV between them count as one.", "The values without an axis are for grains of all orientations side by side. It can conduct under 5% as well along a and along b as it does at best, so the coefficient there is of little use."]}, "run_times": {"this_property": ["r²SCAN+SOC single point with band energies, 8 runs (10 atoms, 105 k-points): from 8 s (bands at 16 k-points) to 18 s (bands at 125 k-points) on 16 vCPUs (AMD EPYC), summing to 1.8 min.", "Gaussian-process model of a hybrid's correction to the bands, 4 runs: 1 to 2 s each on 4 vCPUs (AMD EPYC), summing to 7 s.", "HSE06+SOC single point with band energies, 3 runs (10 atoms, 54 k-points, light settings): from 49 s to 69 s (both of those: bands at 12 k-points) on 16 vCPUs (AMD EPYC), summing to 2.9 min.", "BoltzTraP2, band interpolation and Boltzmann transport (10 atoms, 5 bands, 489 irreducible k-points): 6 s on 4 vCPUs (AMD EPYC).", "BoltzTraP2, band interpolation and search for valleys (10 atoms, 5 bands, 489 irreducible k-points): 4 s on 4 vCPUs (AMD EPYC).", "Together these used 75 vCPU-minutes."]}}